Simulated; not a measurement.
{"property": "how strain changes a point defect's energies", "host": "In0.5Ga0.5As ordered in (001) planes", "formula": "InGaAs2", "defect": "Rh on a site of Ga", "symbol": "Rh_Ga", "method": "Plane-wave PAW DFT, in a supercell of 256 sites with one k-point away from Γ, Gaussian smearing of 0.01 eV and no symmetry, at 0 K and without vibrations, dispersion or spin–orbit coupling. Each charge starts from its own lowest site, structure and spin, which a search of many sites, rebonded shapes and random moves had found in r²SCAN and HSE06, without strain. Other low shapes or spins were tried again here, and any that came lower was taken. HSE06 relaxed the atoms to 0.005 eV/Å without strain, and to 0.01 at each strain of the series. DD-r²SCAN and r²SCAN each moved the atoms again, without strain. Each method has its own lattice and elastic constants, and its cutoff's middle is 390 eV in HSE06, 450 eV in DD-r²SCAN and 450 eV in r²SCAN. DD-r²SCAN is a dielectric-dependent global hybrid on r²SCAN, whose 8.0% of exact exchange is the inverse of r²SCAN's optical permittivity. Each relaxed cell was searched for lower electronic states, with an open shell's net spin held. A strained one starts from the unstrained structure and magnetic order, so another form may come lower under strain. Dipoles come from the stress less the perfect supercell's, averaged over the defect's own symmetry. Charged formation energies have Kumagai and Oba's correction, with r²SCAN's static permittivity and its slope in the strain. Their dipoles take the band edge's own slope, in place of the program's estimated offset.", "known_error": "Against measurements, and as a share of their mean size, HSE06 missed the volumes of 12 dopants in Si, Ge, GaAs and diamond by 20% on average, the pressure shifts of 16 levels in Si, Ge, GaAs and InP by 19%, and the traceless dipoles of 6 defects in Si and diamond by 26%, with every clear sign right. Most of those levels' shifts are largely the band's own. No other host was checked, and so no oxide or nitride.", "definitions": "Strain and stress are positive in tension. The conventional cell's a lies along x and its b in the plane of x and y, and tensors are listed as xx, yy, zz, yz, xz and xy. The elastic dipole is minus the formation energy's slope in the strain, with the atoms' chemical potentials fixed. The relaxation volume is that energy's slope in the pressure, where 1 Å³ is 6.24 meV/GPa. It's the crystal's change of volume at a fixed number of sites. An atom's listed neighbours are only its nearest, and may leave out bonds that are over about a tenth longer. This ordered cell's [1 0 0] is zinc blende's [1 1 0]. A charged defect's values depend on where its electrons go, and have the Fermi level tied to the valence band's top unless they name the conduction band. Where a strain splits either edge, dipoles and slopes take its mean, while the series takes the highest valence state and the lowest conduction one. Under biaxial strain the crystal is a film on the named plane with a free face, and under uniaxial stress a bar along the named direction with free sides, both by linear elasticity. Slopes are for the printed orientation under each equivalent plane or direction. The series takes at each sign the one that lowers the energy most, as if the defect could turn. Each charge is oriented and turned by itself, so the difference of two charges' printed slopes needn't be a level's. The values hold only for the printed form and its copies under the host's symmetry. Any form on an unlike site or along an unlike bond wasn't strained, though it can lie close in energy and have slopes of the other sign.", "notes": ["At the charge 0: Another spin lay close in the search, so the spin is uncertain.", "At the charge -1: Another spin lay close in the search, so the spin is uncertain."], "host_crystal": {"space_group": "P-4m2", "a_b_c_Å": {"HSE06": [4.16, 4.16, 5.926], "DD-r²SCAN": [4.144, 4.144, 5.91], "r²SCAN": [4.153, 4.153, 5.922]}, "volume_per_atom_Å3": {"HSE06": 25.64, "DD-r²SCAN": 25.38, "r²SCAN": 25.54}, "bulk_modulus_GPa": {"HSE06": 64, "DD-r²SCAN": 66, "r²SCAN": 64}, "elastic_constants_in_HSE06_GPa": {"C11": 119, "C12": 24, "C13": 47, "C33": 100, "C44": 47, "C66": 25}, "band_gap_eV": {"HSE06": 0.61, "DD-r²SCAN": 0.67, "r²SCAN": 0.3}, "gap_under_pressure_meV_per_GPa": {"HSE06": 103.9, "DD-r²SCAN": 99.5, "r²SCAN": 96.0}, "dipole_to_add_per_unit_charge_for_the_conduction_band_in_HSE06_eV": [5.9, 5.9, 8.3, 0.0, 0.0, 0.0]}, "states": [{"charge": 1, "net_spin_μB": 1, "structure_in_HSE06": {"point_group_within_0.04_Å": "mm2", "in_words": "One Rh has 4 As at 2.39 to 2.40 Å, and lies on a site of Ga, which in the perfect crystal has 4 neighbours at a mean 2.49 Å. The largest moments, in μB, are 0.38 on Rh, 0.10 on As and 0.10 on As.", "nearest_atoms_Å": ["Rh 0.00 0.00 0.00", "As 1.96 0.00 -1.38", "As 0.00 -2.10 1.14", "As -1.96 0.00 -1.38", "As 0.00 2.10 1.14"]}, "Bader_charges_and_volumes_in_HSE06": "Rh -0.12 e and 22.6 Å³; the perfect host's As -0.83 e and 31.3 Å³; the perfect host's Ga +0.83 e and 17.1 Å³; the perfect host's In +0.84 e and 22.9 Å³", "elastic_dipole_eV": {"HSE06": [-3.1, 3.2, -4.8, 0.0, 0.0, 0.0], "DD-r²SCAN": [-2.9, 3.5, -4.6, 0.0, 0.0, 0.0], "r²SCAN": [-2.8, 3.5, -4.3, 0.0, 0.0, 0.0]}, "relaxation_volume_Å3": {"HSE06": -3.7, "DD-r²SCAN": -2.9, "r²SCAN": -2.8}, "relaxation_volume_with_the_Fermi_level_at_the_conduction_band_Å3": {"HSE06": 13.0, "DD-r²SCAN": 13.0, "r²SCAN": 12.6}, "slopes_of_the_formation_energy": {"meV_per_%_of_biaxial_strain": {"(0 0 1)": {"HSE06": -47, "DD-r²SCAN": -51, "r²SCAN": -49}}, "meV_per_%_of_strain_under_uniaxial_stress": {"[1 0 0]": {"HSE06": 9, "DD-r²SCAN": 8, "r²SCAN": 8}, "[0 1 0]": {"HSE06": -55, "DD-r²SCAN": -57, "r²SCAN": -56}}}}, {"charge": 0, "net_spin_μB": 2, "structure_in_HSE06": {"point_group_within_0.04_Å": "-42m", "in_words": "One Rh has 4 As at 2.42 Å, and lies on a site of Ga, which in the perfect crystal has 4 neighbours at a mean 2.49 Å. The largest moments, in μB, are 0.94 on Rh, 0.11 on As, 0.11 on As and 0.11 on As.", "nearest_atoms_Å": ["Rh 0.00 0.00 0.00", "As 2.08 0.00 -1.25", "As 0.00 -2.08 1.25", "As -2.08 0.00 -1.25", "As 0.00 2.08 1.25"]}, "Bader_charges_and_volumes_in_HSE06": "Rh -0.05 e and 22.9 Å³", "elastic_dipole_eV": {"HSE06": [-0.1, -0.1, -4.9, 0.0, 0.0, 0.0], "DD-r²SCAN": [0.2, 0.2, -4.7, 0.0, 0.0, 0.0], "r²SCAN": [0.1, 0.1, -4.4, 0.0, 0.0, 0.0]}, "relaxation_volume_Å3": {"HSE06": -4.1, "DD-r²SCAN": -3.3, "r²SCAN": -3.3}, "slopes_of_the_formation_energy": {"meV_per_%_of_biaxial_strain": {"(0 0 1)": {"HSE06": -45, "DD-r²SCAN": -48, "r²SCAN": -45}}, "meV_per_%_of_strain_under_uniaxial_stress": {"[1 0 0], [0 1 0]": {"HSE06": -22, "DD-r²SCAN": -24, "r²SCAN": -22}}}}, {"charge": -1, "net_spin_μB": 1, "structure_in_HSE06": {"point_group_within_0.04_Å": "mm2", "in_words": "One Rh has 4 As at 2.40 to 2.46 Å, and lies 0.29 Å from a site of Ga, which in the perfect crystal has 4 neighbours at a mean 2.49 Å. The largest moments, in μB, are 0.59 on Rh.", "nearest_atoms_Å": ["Rh 0.00 0.00 0.00", "As 0.00 -2.22 0.92", "As 0.00 2.22 0.92", "As 1.97 0.00 -1.46", "As -1.97 0.00 -1.46"]}, "Bader_charges_and_volumes_in_HSE06": "Rh -0.08 e and 22.8 Å³", "elastic_dipole_eV": {"HSE06": [-4.2, 2.6, -5.6, 0.0, 0.0, 0.0], "DD-r²SCAN": [-3.9, 2.9, -5.3, 0.0, 0.0, 0.0], "r²SCAN": [-3.8, 2.8, -4.9, 0.0, 0.0, 0.0]}, "relaxation_volume_Å3": {"HSE06": -5.9, "DD-r²SCAN": -4.9, "r²SCAN": -4.8}, "relaxation_volume_with_the_Fermi_level_at_the_conduction_band_Å3": {"HSE06": -22.5, "DD-r²SCAN": -20.9, "r²SCAN": -20.2}, "slopes_of_the_formation_energy": {"meV_per_%_of_biaxial_strain": {"(0 0 1)": {"HSE06": -37, "DD-r²SCAN": -40, "r²SCAN": -37}}, "meV_per_%_of_strain_under_uniaxial_stress": {"[1 0 0]": {"HSE06": 17, "DD-r²SCAN": 15, "r²SCAN": 15}, "[0 1 0]": {"HSE06": -52, "DD-r²SCAN": -54, "r²SCAN": -52}}}}], "levels": [{"transition": "(+1/0)", "above_the_valence_band_eV": {"HSE06": 0.22, "DD-r²SCAN": 0.25, "r²SCAN": 0.17}, "growth_of_its_distance_from_the_valence_band_meV_per_GPa": {"HSE06": -2, "DD-r²SCAN": -2, "r²SCAN": -3}, "growth_of_its_distance_from_the_conduction_band_meV_per_GPa": {"HSE06": 106, "DD-r²SCAN": 102, "r²SCAN": 100}}, {"transition": "(0/-1)", "notes": ["In HSE06, DD-r²SCAN and r²SCAN it lies outside the gap."], "above_the_valence_band_eV": {"HSE06": 0.62, "DD-r²SCAN": 0.68, "r²SCAN": 0.55}, "growth_of_its_distance_from_the_valence_band_meV_per_GPa": {"HSE06": -11, "DD-r²SCAN": -10, "r²SCAN": -9}, "growth_of_its_distance_from_the_conduction_band_meV_per_GPa": {"HSE06": 115, "DD-r²SCAN": 110, "r²SCAN": 105}}], "agreement_of_the_methods": "Each of the defect's volumes and slopes has 3 methods. Of the 16 that aren't close to zero, they agree on every sign, and their range is a median 9% of the largest size. They agree on the order of the charges' volumes. With r²SCAN in a supercell of 408 sites with its own shape and k-point, the relaxation volume of the charge +1 is -2.9 Å³ against -2.8, which differs by 0% of the host's volume per atom. Its dipole's components change by up to 0.3 eV and its principal values by 0.3, of at most 4.3. With r²SCAN in a supercell of 408 sites with its own shape and k-point, the relaxation volume of the charge 0 is -3.3 Å³ against -3.3, which differs by 0% of the host's volume per atom. Its dipole's components change by up to 0.3 eV and its principal values by 0.0, of at most 4.4. With r²SCAN in a supercell of 408 sites with its own shape and k-point, the relaxation volume of the charge -1 is -4.8 Å³ against -4.8, which differs by 0% of the host's volume per atom. Its dipole's components change by up to 0.1 eV and its principal values by 0.1, of at most 4.9.", "series_in_HSE06": {"hydrostatic_pressure": {"volume_change_%": [-1.5, 0.0, 1.5], "pressure_GPa": [1.0, 0.0, -0.92], "band_gap_eV": [0.708, 0.608, 0.509], "charge_+1": {"change_in_formation_energy_meV": [-23, 0, 22], "the_same_at_the_conduction_band_meV": [77, 0, -77], "mean_distance_from_Rh_to_its_4_nearest_As_Å": [2.386, 2.394, 2.403]}, "charge_0": {"change_in_formation_energy_meV": [-25, 0, 24], "mean_distance_from_Rh_to_its_4_nearest_As_Å": [2.413, 2.423, 2.432]}, "charge_-1": {"change_in_formation_energy_meV": [-37, 0, 34], "mean_distance_from_Rh_to_its_4_nearest_As_Å": [2.418, 2.428, 2.437]}, "(+1/0)_above_the_valence_band_eV": [0.215, 0.217, 0.219], "(0/-1)_above_the_valence_band_eV": [0.612, 0.624, 0.634], "notes": ["At 0 and +1.5%, (0/-1) lies in the conduction band, so the charge -1 isn't stable in the gap there, though the supercell holds it."]}, "biaxial_strain_on_(0 0 1)": {"strain_%": [-2.0, -1.0, 0.0, 1.0, 2.0], "stress_GPa": [-2.12, -1.02, 0.0, 0.96, 1.85], "volume_change_per_unit_strain": 1.05, "band_gap_eV": [0.675, 0.645, 0.608, 0.566, 0.484], "rise_of_the_valence_top_beyond_its_mean_slope_meV": [7, 2, 0, 1, 41], "what_spin–orbit_coupling_would_add_to_that_rise_meV": [1, 0, 0, 0, -10], "charge_+1": {"change_in_formation_energy_meV": [96, 48, 0, -47, -58], "the_same_at_the_conduction_band_meV": [163, 85, 0, -89, -181], "mean_distance_from_Rh_to_its_4_nearest_As_Å": [2.381, 2.387, 2.394, 2.401, 2.408]}, "charge_0": {"change_in_formation_energy_meV": [96, 47, 0, -44, -84], "mean_distance_from_Rh_to_its_4_nearest_As_Å": [2.407, 2.415, 2.423, 2.43, 2.438]}, "charge_-1": {"change_in_formation_energy_meV": [74, 37, 0, -36, -105], "mean_distance_from_Rh_to_its_4_nearest_As_Å": [2.413, 2.42, 2.428, 2.436, 2.443]}, "(+1/0)_above_the_valence_band_eV": [0.216, 0.216, 0.217, 0.22, 0.19], "(0/-1)_above_the_valence_band_eV": [0.601, 0.614, 0.624, 0.632, 0.603], "notes": ["At 0, +1% and +2%, (0/-1) lies in the conduction band, so the charge -1 isn't stable in the gap there, though the supercell holds it."]}, "uniaxial_stress_along_[1 0 0]_unless_another_is_named": {"strain_%": [-1.0, 0.0, 1.0], "stress_GPa": [-0.99, 0.0, 0.95], "volume_change_per_unit_strain": 0.52, "band_gap_eV": [0.587, 0.608, 0.552], "rise_of_the_valence_top_beyond_its_mean_slope_meV": [39, 0, 36], "what_spin–orbit_coupling_would_add_to_that_rise_meV": [-29, 0, -25], "charge_+1": {"direction": ["[1 0 0]", null, "[0 1 0]"], "change_in_formation_energy_meV": [28, 0, -19], "the_same_at_the_conduction_band_meV": [7, 0, -75], "mean_distance_from_Rh_to_its_4_nearest_As_Å": [2.391, 2.394, 2.398]}, "charge_0": {"change_in_formation_energy_meV": [23, 0, -22], "mean_distance_from_Rh_to_its_4_nearest_As_Å": [2.419, 2.423, 2.426]}, "charge_-1": {"direction": ["[1 0 0]", null, "[0 1 0]"], "change_in_formation_energy_meV": [-56, 0, -86], "mean_distance_from_Rh_to_its_4_nearest_As_Å": [2.424, 2.428, 2.431]}, "(+1/0)_above_the_valence_band_eV": [0.211, 0.217, 0.214], "(0/-1)_above_the_valence_band_eV": [0.545, 0.624, 0.56], "notes": ["At 0 and +1%, (0/-1) lies in the conduction band, so the charge -1 isn't stable in the gap there, though the supercell holds it."]}}, "run_times": ["HSE06 relaxation and search for lower states of the perfect supercell, in the DFT code (256 atoms): 104 s on one H200.", "HSE06 relaxation and search for lower states, in the DFT code, 3 runs (256 atoms): 127 to 147 s each on one H100.", "HSE06 relaxations and searches for lower states under strain of the perfect supercell, in the DFT code, 4 runs (256 atoms): 194 to 353 s each on one H200.", "HSE06 relaxations and searches for lower states under strain, in the DFT code, 3 runs (256 atoms): 878 to 1,148 s each on one H100.", "r²SCAN relaxation and search for lower states of the perfect supercell, in the DFT code, 2 runs (256 to 408 atoms): 312 to 1,793 s each on 32 vCPUs (AMD EPYC, AMD EPYC 9755).", "r²SCAN relaxation, in the DFT code, 3 runs (256 atoms): 428 to 522 s each on 32 vCPUs (AMD EPYC 9755, Intel Xeon 6975P-C).", "r²SCAN relaxation, in the DFT code (256 atoms): 438 s on 16 vCPUs (AMD EPYC 9755).", "HSE06 relaxation, in the DFT code, 4 runs (256 atoms): 30 to 53 s each on one H100.", "DD-r²SCAN relaxation and search for lower states of the perfect supercell, in the DFT code (256 atoms): 133 s on one H200.", "DD-r²SCAN relaxation and search for lower states, in the DFT code, 3 runs (256 atoms): 150 to 193 s each on one H100.", "r²SCAN relaxation and search for lower states, in the DFT code, 6 runs (256 to 408 atoms): 813 to 5,580 s each on 32 vCPUs (AMD EPYC 9755, Intel Xeon 6975P-C)."]}